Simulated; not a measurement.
{"formula": "Th2Cu", "space_group": "I4/mcm", "property": "optical response and colour of a metal", "method": {"name": "r²SCAN", "program": "dft", "known_error": "In our tests on 21 metals, its reflectance near 633 nm missed the measured one by 4 percentage points in the median, but by 19 to 28 in copper, TiN and AuAl₂, and in an earlier test by 38 in VN."}, "notes": ["The spectrum is that of independent particles, without local fields or spin–orbit coupling. The free electrons' damping isn't calculated, but taken as 0.1 eV. The transitions between bands are smeared by 0.1 eV, and their lifetimes, which would smooth peaks and dips, are left out.", "A reflectance is a flat surface's at normal incidence, and the colour is that of its mirror reflection in daylight. They and ε are means over polarisations. The film is free-standing and has that mean ε, and the sunlight is AM1.5G. The sphere is far smaller than the wavelength, and a value for a range is a mean over photon energy.", "r²SCAN puts the filled d bands of Cu too high, so any transitions from them begin too low, in a true metal by some tenths of an eV.", "The lowest plasmon is taken as the first energy at which ε₁ rises through zero with an ε₂ under 2, or under 5 if that zero is sharp. The strongest peak of energy loss can lie far higher. Over 8 eV ε₁ often grazes zero, so the plasmon can be many eV wide, and another zero could have counted. Its energy hasn't been tested against measurement."], "caution": "The crystal's structure or ground state is in some doubt; see the notes after the results.", "values": {"unscreened_plasma_energy_of_free_electrons_eV": 4.24, "least_unscreened_plasma_energy_over_polarisations_eV": 3.82, "polarisation_of_plasmon_and_onset": "along c", "lowest_plasmon_eV": 13.39, "interband_onset_eV": null, "reflectance_percent": {"450 nm": 76, "550 nm": 77, "633 nm": 76, "650 nm": 76}, "permittivity_at_633_nm": {"ε1": -25, "ε2": 33}, "interband_ε2": {"0.5 eV": 154, "0.75 eV": 103, "1 eV": 78, "1.25 eV": 60, "1.5 eV": 48, "2 eV": 31, "3 eV": 9.6, "5 eV": 6.1}, "plasmonic_quality_−ε1/ε2_at_633_nm": 0.75, "colour_CIELAB": {"L*": 90, "a*": 0, "b*": 1, "C*": 1}, "sunlight_absorbed_by_an_opaque_piece_percent": 24, "daylight_through_a_10_nm_film_percent": 13, "width_of_hyperbolic_range_eV": 0.0, "absorption_of_a_small_sphere_in_water_um2_per_um3": {"400 to 700 nm": 9.5, "700 to 1350 nm": 2.3}, "mean_interband_ε2_from_800_to_2500_nm": 83}, "structure": {"cell": {"a": 7.317, "c": 5.707}, "sites": [["Th", "8h", 0.1609, 0.6609, 0], ["Cu", "4a", 0, 0, 0.25]], "relaxed_in": "r²SCAN", "starting_structure": "a measured one from the Crystallography Open Database"}, "ground_state": {"method": "r²SCAN", "program": "dft", "energy_above_hull_meV_per_atom": 11, "magnetic_order": "none"}, "notes_on_the_results": {"notes": ["The free electrons' plasma energy is 4.24 eV (3.8 across c and 5.0 along c). The plasmon is given for light polarised along c, where the crystal conducts best. With the transitions between bands, the lowest plasmon lies at 13.39 eV, where that polarisation's ε₁ rises through zero and ε₂, with the free electrons' part, is 0.55.", "For light polarised along c, the ε₂ of the transitions between bands is already over 1 at 0.3 eV, the lowest energy that is looked at, so no onset is given. A clear window, in which it stays under 1 just above the plasmon, is looked for only where the plasmon lies under 5 eV.", "At 633 nm, depending on the polarisation, it reflects 75% across c and 79% along c, a contrast of 5 points by the unrounded values.", "The absorption of a small sphere of it in water has no strong, clear peak between 0.5 and 5 eV, but rises to 88 μm² per μm³ by 5 eV. The sphere's plasmon needs ε₁ near −3.5 and a small ε₂.", "The remaining notes are on the crystal's structure and ground state.", "Learned potentials relaxed some other structures of this formula and put them higher, and DFT didn't calculate them, so one may still be lower."]}, "run_times": {"this_property": ["r²SCAN single point with independent-particle optics (6 atoms, 360 k-points, 91 empty bands): 16 min on 4 vCPUs (AMD EPYC)."]}}